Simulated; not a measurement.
{"material": "amorphous Ba₀.₈Hf₀.₂O₁.₂ on 4H-SiC", "family": "amorphous insulators on GaN and silicon carbide", "design": {"channel": "4H-SiC", "host": "Ba", "guest": "Hf", "share": 0.2, "nitrogen": 0}, "what": "one cell of amorphous Ba₀.₈Hf₀.₂O₁.₂", "formula": "Ba32Hf8O48", "method": "Quenched from the melt with the learned potential PET-MAD, which also gave the vibrations, and relaxed with its cell in r²SCAN (our DFT code). The gap with vibrations is from one snapshot, so its difference from the gap at rest is noisy. A gap is at Γ. It passes over one filled level for every 20 anions, and up to as many empty ones that are spread over fewer than ten atoms. Our DFT code is version 0.2.0, and VASP is version 6.6.1, in our patched build r10. PET-MAD gives forces in two ways, as the gradient of its energy and by a quicker direct prediction, which needn't agree with it. This cell was quenched with the gradient, and the glasses in the method's own check against measurements with the direct forces. The optical permittivity is from r²SCAN in VASP.", "check_against_measurements": {"summary": "Barriers for holes were compared with 18 photoemission values from three groups, mostly of simple oxides on GaN. A change of insulator within one group's values was 0.63 eV off, against 1.03 eV for predicting no change, but among the metal oxides alone it was hardly better than predicting no change. Barriers for electrons failed the same check (1.6 eV off, no better than no change), and oxynitrides, the interface's own dipole and the other properties are unchecked.", "properties": {"barrier for holes": {"bar": "missed, with an error in a change of 0.63 eV, where 0.5 was allowed and predicting no change gives 1.03", "least_change_taken_as_resolved": "0.65 eV"}}, "failed": {"barrier for electrons": "an error in a change of 1.63 eV, against a bar of 0.50 and 1.60 for predicting no change"}}, "known_limit": "Against 12 measured cases on GaN and SiC, ten of this method's conduction edges were within about 0.8 eV, as often high as low. MgO's was about 3 eV too low, and that of an oxide of Al and Ti 1.5 eV too high. So a change in the barrier for electrons between insulators was no better than predicting none.", "caveats": ["By our own rule, a cell is partly crystallised if its cations' strongest Bragg peak is over half a perfect crystal's. Glassy ones have 0.15 to 0.4 of it, and some lie between.", "The hybrid's gaps of these glasses can miss those of real films by about 2 eV either way. Silica's is 9.9 eV against a measured 8.9 (Afanas'ev and Stesmans, 2000), and MgO's barriers on GaN are 2.3 eV for holes and 0.1 for electrons, against a measured 1.2 and 2.8 (Supardan and colleagues, 2019)."], "quench_ps": 13.8, "partly_crystallised": false, "density_g_cm3": 5.607, "optical_permittivity_zz": 3.486, "gap_ev": {"r2scan": 2.743, "hse06": 3.614, "dielectric_dependent_pbe0": 4.631, "dielectric_dependent_pbe0_with_vibrations": 4.68}, "cations": {"Ba": {"anions_around": 5.0, "median_bond_angstrom": 2.66}, "Hf": {"anions_around": 4.5, "median_bond_angstrom": 1.973}}, "largest_force_left_ev_angstrom": 0.046, "structure_from_learned_potential": {"lattice_angstrom": [[12.464, 0.0, 0.0], [0.0, 12.464, 0.0], [0.0, 0.0, 12.464]], "sites_fractional": [["Ba", 0.7829, 0.8191, 0.8723], ["O", 0.6792, 0.6353, 0.4254], ["O", 0.8798, 0.9451, 0.0317], ["Ba", 0.4798, 0.8215, 0.6949], ["O", 0.9506, 0.3555, 0.615], ["Hf", 0.7345, 0.5466, 0.3091], ["Ba", 0.0272, 0.6287, 0.8457], ["O", 0.4993, 0.5995, 0.7058], ["Ba", 0.255, 0.8662, 0.1793], ["O", 0.8816, 0.1608, 0.4464], ["O", 0.4357, 0.914, 0.2429], ["O", 0.6647, 0.1918, 0.8104], ["Ba", 0.1012, 0.3307, 0.771], ["Ba", 0.5103, 0.0949, 0.1913], ["O", 0.1258, 0.5812, 0.4252], ["O", 0.101, 0.2598, 0.0905], ["O", 0.633, 0.6725, 0.9002], ["Ba", 0.7517, 0.2629, 0.3117], ["Ba", 0.3795, 0.9311, 0.4561], ["O", 0.4286, 0.8587, 0.8845], ["O", 0.0896, 0.3108, 0.4039], ["Ba", 0.0206, 0.4673, 0.2733], ["Ba", 0.523, 0.527, 0.5126], ["O", 0.6272, 0.4456, 0.2582], ["Hf", 0.9815, 0.3532, 0.0237], ["O", 0.8664, 0.3771, 0.1278], ["O", 0.8963, 0.6951, 0.9817], ["Ba", 0.9459, 0.7655, 0.1492], ["O", 0.3278, 0.6431, 0.1819], ["O", 0.3197, 0.1248, 0.4502], ["O", 0.7602, 0.935, 0.6966], ["Ba", 0.7747, 0.5467, 0.0174], ["O", 0.9412, 0.4401, 0.8896], ["O", 0.8435, 0.4555, 0.3757], ["Ba", 0.9614, 0.9861, 0.69], ["O", 0.5834, 0.8824, 0.4955], ["O", 0.7221, 0.1311, 0.1543], ["Ba", 0.3006, 0.2556, 0.9789], ["O", 0.2084, 0.6838, 0.9564], ["Ba", 0.0425, 0.0763, 0.0086], ["O", 0.3171, 0.4727, 0.0272], ["O", 0.2459, 0.7921, 0.3802], ["O", 0.4791, 0.0686, 0.6833], ["Ba", 0.7712, 0.7964, 0.5572], ["Ba", 0.4992, 0.7574, 0.0256], ["O", 0.4905, 0.1872, 0.0129], ["O", 0.2898, 0.8719, 0.648], ["O", 0.6336, 0.9176, 0.0566], ["Ba", 0.5168, 0.3056, 0.729], ["Hf", 0.2379, 0.6451, 0.3306], ["O", 0.4308, 0.3407, 0.5317], ["Ba", 0.1275, 0.7597, 0.5746], ["Hf", 0.7599, 0.9809, 0.123], ["Ba", 0.2257, 0.4369, 0.5271], ["O", 0.7849, 0.6467, 0.2019], ["Ba", 0.6107, 0.8151, 0.3107], ["O", 0.6764, 0.4553, 0.6446], ["Hf", 0.4306, 0.2299, 0.4202], ["O", 0.1636, 0.5201, 0.7066], ["O", 0.573, 0.1676, 0.3956], ["Ba", 0.9598, 0.9838, 0.3592], ["Ba", 0.6797, 0.2683, 0.9999], ["Hf", 0.21, 0.5827, 0.0748], ["O", 0.079, 0.1605, 0.6132], ["Ba", 0.8153, 0.3174, 0.7741], ["O", 0.1236, 0.6507, 0.2071], ["Ba", 0.2234, 0.8768, 0.8489], ["Ba", 0.2816, 0.1085, 0.678], ["Hf", 0.9962, 0.246, 0.514], ["O", 0.7913, 0.9087, 0.2596], ["Ba", 0.6493, 0.0679, 0.5846], ["O", 0.77, 0.6544, 0.7144], ["O", 0.0438, 0.8214, 0.7588], ["O", 0.081, 0.4873, 0.0606], ["O", 0.3131, 0.3248, 0.7888], ["O", 0.3498, 0.5448, 0.3899], ["Ba", 0.1848, 0.1854, 0.2701], ["O", 0.1131, 0.0024, 0.2126], ["O", 0.6568, 0.4409, 0.8688], ["O", 0.9309, 0.2276, 0.9331], ["Ba", 0.8504, 0.5235, 0.5719], ["Ba", 0.329, 0.533, 0.8196], ["Ba", 0.4301, 0.4581, 0.2076], ["O", 0.3816, 0.2692, 0.2746], ["Hf", 0.6441, 0.5692, 0.771], ["O", 0.9628, 0.8732, 0.5185], ["O", 0.2027, 0.0844, 0.8753], ["Ba", 0.543, 0.04, 0.8796]]}, "structure_after_r2scan": {"lattice_angstrom": [[12.314, -0.09, -0.019], [-0.09, 12.662, 0.05], [-0.019, 0.05, 12.518]], "sites_fractional": [["Ba", 0.7863, 0.819, 0.8718], ["O", 0.6704, 0.6372, 0.4085], ["O", 0.8795, 0.9522, 0.0261], ["Ba", 0.4869, 0.8165, 0.6956], ["O", 0.9354, 0.342, 0.617], ["Hf", 0.736, 0.5433, 0.3032], ["Ba", 0.0231, 0.6246, 0.8473], ["O", 0.5001, 0.605, 0.7075], ["Ba", 0.2584, 0.8688, 0.1789], ["O", 0.882, 0.1479, 0.4438], ["O", 0.4336, 0.9205, 0.2514], ["O", 0.6613, 0.2007, 0.8449], ["Ba", 0.0989, 0.3264, 0.7637], ["Ba", 0.503, 0.1005, 0.2005], ["O", 0.1212, 0.5842, 0.4229], ["O", 0.1039, 0.2599, 0.1029], ["O", 0.6361, 0.6723, 0.899], ["Ba", 0.7659, 0.2522, 0.3028], ["Ba", 0.3712, 0.9335, 0.4579], ["O", 0.4316, 0.8583, 0.8787], ["O", 0.0798, 0.3153, 0.4083], ["Ba", 0.009, 0.4764, 0.2711], ["Ba", 0.5204, 0.5334, 0.5174], ["O", 0.6363, 0.4727, 0.2046], ["Hf", 0.9904, 0.3537, 0.0249], ["O", 0.8704, 0.359, 0.1268], ["O", 0.8972, 0.6992, 0.9859], ["Ba", 0.9552, 0.7715, 0.1478], ["O", 0.3321, 0.6488, 0.1812], ["O", 0.3217, 0.1286, 0.4552], ["O", 0.76, 0.9317, 0.6912], ["Ba", 0.778, 0.5439, 0.0228], ["O", 0.9233, 0.4468, 0.9044], ["O", 0.8192, 0.4386, 0.3815], ["Ba", 0.9642, 0.9808, 0.6854], ["O", 0.5793, 0.8819, 0.4979], ["O", 0.712, 0.124, 0.1487], ["Ba", 0.2925, 0.2589, 0.9792], ["O", 0.2146, 0.6797, 0.9521], ["Ba", 0.0493, 0.0788, 0.0102], ["O", 0.3256, 0.4777, 0.0289], ["O", 0.2427, 0.7913, 0.3776], ["O", 0.4872, 0.0981, 0.6828], ["Ba", 0.7714, 0.79, 0.5581], ["Ba", 0.498, 0.7497, 0.018], ["O", 0.473, 0.1854, 0.0226], ["O", 0.293, 0.8719, 0.6463], ["O", 0.6335, 0.9077, 0.0482], ["Ba", 0.5166, 0.3031, 0.7284], ["Hf", 0.2359, 0.6469, 0.3285], ["O", 0.4294, 0.3492, 0.5301], ["Ba", 0.1257, 0.7532, 0.5747], ["Hf", 0.7557, 0.9783, 0.116], ["Ba", 0.2209, 0.4398, 0.5238], ["O", 0.8454, 0.616, 0.2211], ["Ba", 0.6014, 0.8175, 0.3129], ["O", 0.6712, 0.4569, 0.6494], ["Hf", 0.4335, 0.2347, 0.4264], ["O", 0.1581, 0.525, 0.7027], ["O", 0.5776, 0.1763, 0.397], ["Ba", 0.9595, 0.9767, 0.3556], ["Ba", 0.6501, 0.288, 0.0186], ["Hf", 0.2165, 0.5842, 0.0734], ["O", 0.0807, 0.1621, 0.6114], ["Ba", 0.811, 0.318, 0.7907], ["O", 0.1247, 0.6468, 0.2023], ["Ba", 0.2248, 0.8709, 0.8453], ["Ba", 0.2823, 0.1071, 0.681], ["Hf", 0.9894, 0.2409, 0.5143], ["O", 0.7884, 0.9029, 0.2503], ["Ba", 0.6514, 0.0623, 0.5744], ["O", 0.7752, 0.6494, 0.7146], ["O", 0.0401, 0.8158, 0.7565], ["O", 0.0889, 0.4837, 0.0553], ["O", 0.3108, 0.3252, 0.7866], ["O", 0.3476, 0.5493, 0.3898], ["Ba", 0.1825, 0.1889, 0.2791], ["O", 0.1165, 0.0032, 0.2144], ["O", 0.6505, 0.445, 0.8739], ["O", 0.9783, 0.2401, 0.9116], ["Ba", 0.8489, 0.5136, 0.5722], ["Ba", 0.3272, 0.5301, 0.817], ["Ba", 0.4304, 0.4639, 0.2105], ["O", 0.3833, 0.2747, 0.2828], ["Hf", 0.6454, 0.5686, 0.7734], ["O", 0.9615, 0.8685, 0.5166], ["O", 0.2099, 0.0733, 0.8783], ["Ba", 0.5366, 0.0459, 0.8855]]}, "run_times": ["r²SCAN and HSE06 on the channel's crystal in our DFT code (8 atoms): 8 s on 16 vCPUs (Intel Xeon).", "melt and quench of the insulator on the channel with PET-MAD, 10 runs (268 atoms): 663 to 1,991 s each on 16 vCPUs (AMD EPYC, Intel Xeon).", "r²SCAN relaxation of the stack in our DFT code, 10 runs (364 atoms): 347 to 569 s each on 16 vCPUs (AMD EPYC, Intel Xeon).", "melt, quench and vibrations of the glass with PET-MAD, on its energy's gradient, 6 runs (88 atoms): 2,661 to 2,761 s each on 4 vCPUs (AMD EPYC).", "r²SCAN relaxation of the glass in our DFT code, 6 runs (88 atoms): 337 to 1,427 s each on 16 vCPUs (AMD EPYC, Intel Xeon).", "levels of the glass in our DFT code, once with HSE06 and twice with dielectric-dependent PBE0, 6 runs (88 atoms): 329 to 604 s each on 16 vCPUs (AMD EPYC)."]}